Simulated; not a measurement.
{"formula": "BaZnTi2O6", "space_group": "C2/c", "property": "effective masses", "method": {"name": "r²SCAN without spin–orbit coupling or phonons, as the bare bands' conductivity masses, averaged over each edge's carriers at 300 K", "program": "The DFT code and BoltzTraP2 26.3.1"}, "notes": ["A carrier's mass is the harmonic mean over directions.", "The distance to the next band is the least at one k-point, among the states within 0.1 eV of the edge.", "Values are capped at 50 mₑ. A heavier mass is only rough, and the interpolation's noise can make it far too light.", "Coordinates of k are in the reciprocal axes of the conventional cell.", "The remaining notes are on the crystal's structure and ground state.", "In a wide-gap oxide of Ti, V, Nb, Ta, Mo or W, the gap in r²SCAN is typically 0 to 15% below the measured edge of absorption, by our tests."], "caution": "Some of these results are doubtful; see the notes after them.", "values": {"electron_mass_mₑ": 4.5, "electron_masses_by_direction_mₑ": {"at 14° from [10−1]": 2.4, "at 8° from [101]": 4.2, "along b": "over 50"}, "electron_density_of_states_mass_mₑ": 6.7, "effective_density_of_conduction_states_at_300_K_per_cm3": 4.4e+20, "conduction_bottom_at": "Γ", "distance_to_the_next_conduction_band_eV": 0.28, "hole_mass_mₑ": 2.6, "hole_masses_by_direction_mₑ": {"at 6° from the normal to the bc plane": 1.6, "along b": 2.5, "at 6° from c": 8.6}, "hole_density_of_states_mass_mₑ": 3.1, "effective_density_of_valence_states_at_300_K_per_cm3": 1.4e+20, "valence_top_at": "zone-boundary point k = (0, 1, 0)", "distance_to_the_next_valence_band_eV": 0.13}, "structure": {"cell": {"a": 9.165, "b": 11.567, "c": 6.374, "beta": 114.13}, "sites": [["Ba", "4e", 0, 0.1096, 0.25], ["Zn", "4e", 0, 0.7934, 0.25], ["Ti", "8f", 0.1414, 0.4229, 0.1614], ["O", "8f", 0.0849, 0.2821, 0.0435], ["O", "8f", 0.12, 0.4609, 0.4462], ["O", "8f", 0.1427, 0.0881, 0.7056]], "relaxed_in": "r²SCAN", "starting_structure": "a calculated one from the Alexandria database"}, "ground_state": {"method": "r²SCAN", "program": "dft", "energy_above_hull_meV_per_atom": 78, "magnetic_order": "none"}, "notes_on_the_results": {"notes": ["Electrons, whose edge lies at Γ: 2.42 mₑ at 14° from [10−1], 4.24 at 8° from [101] and 72 along b, with a harmonic mean of 4.53. Their density-of-states mass, with all bands and valleys, is 6.73 mₑ. At the edge's own wavevector, the next band lies 0.54 eV higher. Among the states within 0.1 eV of the edge, that vertical distance falls to about 0.28 eV."], "on_the_method": {"known_error": "We have no test on bands as narrow as its electrons', whose masses depend strongly on the functional, and whose real carriers often hop as small polarons, while in our tests the holes' masses of nine semiconductors were 13% off HSE06's."}}, "run_times": {"this_property": ["r²SCAN single point with band energies, 5 runs (20 atoms, 36 k-points): from 10 s (bands at 70 k-points) to 35 s (bands at 292 k-points) on 16 vCPUs (AMD EPYC), summing to 95 s.", "BoltzTraP2, band interpolation and Boltzmann transport (20 atoms, 7 bands, 380 irreducible k-points): 8 s on 4 vCPUs (AMD EPYC).", "Together these used 26 vCPU-minutes."]}}